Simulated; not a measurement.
{"formula": "FeBr2", "space_group": "C2/m", "property": "the electronic permittivity and Born charges in a chosen functional, on the same structure", "method": {"name": "the electrons' response, starting from the crystal as relaxed in r²SCAN+U+rVV10 (U = 2.5 eV on Fe)", "program": "our DFT code", "settings": {"functional": "pbesol"}, "in_general": "Perturbation theory in the chosen functional, with no U, gives the electrons' response to a uniform field, with local fields and exchange and correlation. The structure and magnetic order stay the ground state's, so a difference between functionals is the electrons' alone. Against about 20 crystals' measurements, the mean permittivity in PBEsol was typically 10% high, in r²SCAN 4% high and in HSE06 2% off, more at narrow gaps. Our DFT code, or in a repeat VASP, gives the permittivity and the Born charges, and our own scripts impose the crystal's symmetry and the charges' sum rule, and take square roots for the indices."}, "values": {"electronic_permittivity_in_PBEsol": null, "refractive_index_in_PBEsol": null, "birefringence_in_PBEsol": null}, "structure": {"cell": {"a": 6.597, "b": 3.729, "c": 6.22, "beta": 90.11}, "sites": [["Fe", "2a", 0, 0, 0], ["Br", "4i", 0.3339, 0, 0.7597]], "relaxed_in": "r²SCAN+U+rVV10 (U = 2.5 eV on Fe)", "starting_structure": "a measured one from the Crystallography Open Database"}, "notes_on_the_results": {"notes": ["Electronic permittivity: no result. In PBEsol this magnet came out with no gap, or almost none. Its states weren't searched in that functional, so that needn't be the lowest."]}, "run_times": {"this_calculation": ["Our DFT code, PBEsol single point (6 atoms, 98 k-points, spin-polarised): 7 s on 4 vCPUs (AMD EPYC)."]}}